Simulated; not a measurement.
{"formula": "Ni4GeSi", "space_group": "Pnma", "property": "orbital make-up of the electronic states", "method": {"name": "r²SCAN, with Löwdin's projections of the states", "program": "our DFT code", "known_error": "In our tests on 61 crystals, our DFT code and VASP agreed within 0.05 eV on a centre and 1 point on a share nine times in ten, but another choice of orbitals often changes a share by 10 to 60% of itself, and typically moves a centre by 0.1 eV, or by 0.3 for an early metal's d and 0.7 for a metal's p."}, "notes": ["Our DFT code projects the states on free atoms' orbitals, made orthogonal by Löwdin's method, and our own script averages over energy, so counts and shares are approximate.", "A shell's centre is the mean energy of the middle 80% of its filled states, over all its element's atoms, and its marks are the means around their 10% and 90% points. Its count includes its share of the bonds, so a formally empty shell has one too.", "Energies are from the Fermi level, and states are counted down to −12 eV, or −17 for Ge 4s, Ge 4p and Si 3p. A shell may have gaps between its marks, so its centre is a mean and needn't be a level. Weight in a distant band can pull a mark far out, and the centre too.", "Densities of states are of both spins, and are converged to about 5%, except beside narrow peaks and in dips. Those at the Fermi level are averaged over about 0.1 eV, so beside a steep edge they take in its tail.", "The rest of the states lies in shells that aren't named, such as most elements' outer s, or in no orbital, as between the atoms. Most metals' empty p shells aren't projected on, so their neighbours' counts and shares take in part of that weight."], "values": {"filled_shells": {"Ni 3d": {"electrons_per_atom": 8.9, "centre_eV": -2.18, "lower_mark_eV": -4.1, "upper_mark_eV": -0.9}, "Ge 4s": {"electrons_per_atom": 1.5, "centre_eV": -9.7, "lower_mark_eV": -11.6, "upper_mark_eV": -4.9}, "Ge 4p": {"electrons_per_atom": 3.1, "centre_eV": -4.38, "lower_mark_eV": -7.2, "upper_mark_eV": -1.6}, "Si 3p": {"electrons_per_atom": 3.1, "centre_eV": -4.83, "lower_mark_eV": -7.2, "upper_mark_eV": -1.9}}, "states_at_the_fermi_level_per_eV_per_atom": 0.22, "mean_states_per_eV_per_atom_in_ranges_from_the_fermi_level": {"−1.5 to 0 eV": 1.45, "−0.3 to 0 eV": 0.29, "0 to 0.3 eV": 0.18, "0 to 1.5 eV": 0.3}, "shares_at_the_fermi_level_percent": {"Ni 3d": 63, "Ge 4p": 12, "Si 3p": 12, "Ge 4s": 3, "the rest": 10}, "states_at_the_fermi_level_per_eV_per_atom_of_its_element": {"Ni 3d": 0.21, "Ge 4s": 0.037, "Ge 4p": 0.16, "Si 3p": 0.16}}, "structure": {"cell": {"a": 6.077, "b": 3.227, "c": 14.033}, "sites": [["Ni", "4c", 0.0062, 0.25, 0.0662], ["Ni", "4c", 0.0605, 0.25, 0.7921], ["Ni", "4c", 0.1352, 0.25, 0.5516], ["Ni", "4c", 0.119, 0.25, 0.3445], ["Ge", "4c", 0.2501, 0.25, 0.1887], ["Si", "4c", 0.2529, 0.25, 0.9413]], "relaxed_in": "r²SCAN", "starting_structure": "a calculated one from the Alexandria database"}, "ground_state": {"method": "r²SCAN", "program": "our DFT code", "energy_above_hull_meV_per_atom": 9, "magnetic_order": "none"}, "notes_on_the_results": {"notes": ["Within 1.5 eV of the Fermi level the density of states, per eV and atom and averaged over about 0.1 eV, is highest (3.33) at −1.45 eV. It stays above half of that from −1.78 to −0.88 eV, which reaches beyond those 1.5 eV. Within 1.5 eV of the Fermi level it is lowest (0.17) at +0.25 eV."]}, "run_times": {"this_property": ["Our DFT code, r²SCAN single point with density of states (24 atoms, 198 k-points, 1,100-point k-mesh for the density of states): 1.8 min on 16 vCPUs (Intel Xeon)."]}}